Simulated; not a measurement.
{"title": "A matched pair for the selective deposition of Mo: MoCl₅, with SiMe₃(NMe₂) as the inhibitor, on Pt(111) and on SiO₂", "precursor": "MoCl₅ [molybdenum pentachloride]", "inhibitor": "SiMe₃(NMe₂) [(dimethylamino)trimethylsilane]", "co-reactant": "H₂ [hydrogen]", "series": ["Selective deposition: MoCl₅ [molybdenum pentachloride], after SiMe₃(NMe₂) [(dimethylamino)trimethylsilane], on two surfaces. The first is each member in turn, and the second is amorphous SiO₂ with 4.1 OH per nm²", "Selective deposition: MoCl₅ [molybdenum pentachloride], after each inhibitor, on two surfaces. The first is bare Pt(111), and the second is amorphous SiO₂ with 4.1 OH per nm²"], "method": "Plane-wave PAW DFT, on periodic slabs. Learned potentials quenched any glass and proposed the poses and paths, and r²SCAN+rVV10 refined the lowest, so it gives the structures, bond lengths and charges. The other functionals' energies are single points on those structures, with hybrids only where the slab has a gap. A lower pose or path may exist, and only a few sorts of first reaction were searched. On a layer those were up to three sorts at what is left of the surface, and one attack on the inhibitor.", "known_errors": "Such calculations failed our test of whether they predict a measured selectivity. A kinetic rule, which we fixed beforehand, turned their energies into a call of growth on one surface, on the other, or with no selectivity. It was right for 22 of 50 published cases (44%), where always saying “no selectivity” is right for 25. Of the 25 selective cases it got 6 and had 3 backwards, and it called 9 of the other 25 selective. Where all the functionals agreed it was right for 19 of 38. On 24 further cases it got 11, as does that same guess. This tests the slabs, the energies and that rule together, and says nothing of any one energy's accuracy. The simpler comparisons of rates that are given here weren't tested themselves, and neither they nor the methods' agreement should be read as a forecast of whether or where a film grows. Each surface is one small, ideal patch, which is taken to stay as it is. A rate is that of the most reactive site that was found, however scarce, so a face with few such sites can seem as reactive as one with many. Steps, grain boundaries, dirt, later reactions, the precursor's decomposition in the gas and the growth of nuclei are left out, so a ratio of first steps' rates isn't a film's selectivity. This method's transition states missed our check against measurements: r²SCAN+rVV10 put 18 of 19, mostly of small molecules on silicon and metals, lower against the gas than experiments do, and was off by 0.38 eV on average (76% of their mean size, or 3.7 decades in a rate at 250 °C), and rev-vdW-DF2 by 0.30 eV (59%). A second check judged r²SCAN+rVV10's mean errors by pass marks that we fixed beforehand. Its measurements are mostly of small molecules, and its desorptions mostly of weakly bound ones, near 200 K. The 55 free-energy barriers to desorption from metals were 22% off, mostly too high, which passes, but is no better than guessing one value for all (rev-vdW-DF2 was 30% off, mostly too low, and misses). Without Au and Ag r²SCAN+rVV10's error is 32%, which would miss. The 31 on bare oxides and graphite were 18% off, which passes (rev-vdW-DF2 was 29% off, and misses). The 20 prefactors of desorption were 1.5 decades off, mostly too high, which only just passes, but is no better than guessing one value for all. The 16 free-energy barriers to a first reaction on metals were 26% off, mostly too low, which misses (rev-vdW-DF2 was 26% off, mostly too low, and misses). The 14 free-energy barriers to a layer's decomposition on metals were 51% off, mostly too high, which misses, and is no better than guessing one value for all (rev-vdW-DF2 was 50% off, and misses). The worst was four times too high, in a perfect layer that left its fragments no free site, and 3 more layers gave no value. The 10 chances that a precursor reacts at a collision were 4.2 decades off, too high in 8, which misses, and is no better than guessing one value for all (rev-vdW-DF2 was 4.0 decades off, too high in 8, and misses). About half of those references are our estimates from the dose that saturates a face, whereas the calculation is for its best site. The 12 chances that H₂ or CH₄ reacts at a collision with a metal were 1.6 decades off, too high in 12, which passes (rev-vdW-DF2 was 1.0 decades off, too high in 10, and passes). The 43 full layers' densities were 27% off, which misses. On metals the outcome was right for 42 of 43 molecules that react on heating, and 18 of 27 that leave whole, which misses. Another 5 of its slowest cases hadn't ended. No rate was checked for a precursor of Mo, Ru or Hf, on a native oxide, or for any precursor on a layer. The SiO₂ slab isn't in its lowest form. The values here count from the slab as it was prepared, unless they say otherwise.", "definitions": "Energies are electronic ones, in eV, with no zero-point term. A binding energy, a top and a reaction energy count from the surface and the molecule apart, and are negative where they lie lower. A reaction's top is its highest saddle, or what stands in for one, and its products may lie higher still. Its barrier is that top above the whole molecule's bound state, as it's given. No barrier was searched between that state and the gas or a path's start, so the desorption barrier is taken as the binding's size. A reaction's values are those of the site where its path was followed, and its product may lie lower at another. A table of the fastest reaction's rates takes each method's own fastest at each temperature. But on a layer each reaction's way in from the gas was followed too, and gives the top where it's the harder step. A layer's loss counts from the intact layer, with any co-reactant apart. It's that of one of the better-held molecules, so a weaker one may go sooner, and the last ones later. A method that has no value for it is given r²SCAN+rVV10's in the fates. Those and the uptakes are a freshly dosed layer's, before any co-reactant. A star marks what is bound to the surface, and ·H a molecule or ligand that has taken up a hydrogen.", "rates": {"about": "Rates are by transition-state theory, from each named method's energies on r²SCAN+rVV10's structures, with a value for each temperature. The spread is the range of the methods' logarithms. rev-vdW-DF2 and optB88-vdW are close kin, so their agreement shows little. Gases are ideal, with their translation, rigid rotation, symmetry number and spin. Calculated vibrations are r²SCAN+rVV10's harmonic ones, of the whole molecule and of the surface's light atoms that it engages. A small imaginary one counts as real, and any under 50 cm⁻¹ is raised to that. Vibrations from the clean face are r²SCAN+rVV10's harmonic ones for the same sort of state without the inhibitor, so they leave out any entropy that crowding takes. Estimated vibrations come from a rule of ours, which turns a gas's rigid motions into soft vibrations and is fitted to calculated ones, so their prefactors are only typical ones. On 919 calculated states, most of them outside that fit, it misses the free energy's thermal part by 12% on average (about 13-fold in a rate at 280 °C), and by far more with bulky ligands, so it's shifted to match a like calculated state where there is one. Every site is taken to cover 0.2 nm², to match the calculated one, to ignore its neighbours and to trap each molecule that strikes it while it's empty. Desorption follows from that by detailed balance. “At once” marks a constant over kT/h, about 10¹³ s⁻¹, where this theory fails and no spread is given. A reaction's rate is how fast an unreacted site is converted for good, if that were its only reaction. A product can fall back until its by-product leaves, or until a further step uses it up, which is assumed to take a second. Only the time that a site spends unreacted is counted, so a rate can exceed that step's. A layer's group that leaves as a molecule counts as lost only once it's in the gas. An H atom that splits off an arriving molecule on a metal is assumed not to return. The rate includes the wait for a molecule, so it can't exceed the collisions, and methods that all reach that limit may still differ on the barrier. Tunnelling, other conformers and a weakly bound molecule's free gliding are left out, so the spread isn't the whole error. These are single steps on an ideal face, and not rates of growth.", "celsius": [250, 400, 550], "pressures_Pa": {"precursor": 10, "inhibitor": 100, "co-reactant": 100}}, "surfaces": {"Pt(111)": {"is": "bare Pt(111)", "work_function_eV": {"r²SCAN+rVV10": 5.82}}, "SiO₂": {"is": "amorphous SiO₂ with 4.1 OH per nm²", "note": "This is one patch of 1.5 nm² of one glass, whose sites differ from each other and from other patches'. It has strained small rings, and hollows about 5 Å deep.", "slab's_band_edges_from_the_vacuum_eV": {"r²SCAN+rVV10": {"highest_filled": -8.15, "lowest_empty": -1.93}, "HSE06-D3(BJ)": {"highest_filled": -9.09, "lowest_empty": -1.75}}}}, "precursor_on_the_clean_surfaces": {"Pt(111)": {"cell": "1.07 nm², 64 atoms before the gas, 3×3 k-points and 570 eV", "doubts": ["Some of these results are doubtful; see the notes after them."], "whole_molecule": {"held_by": "2 bonds between its Mo and the face's Pt and 4 bonds between its Cl and the face's Pt", "shortest_distances_Å": {"its Mo to the face's Pt": 2.5, "its Cl to the face's Pt": 2.38}, "its_most_stretched_bond": "Mo–Cl, by 17%", "bader_charge_of_the_bound_molecule_e": -0.37, "binding_energy_eV": {"r²SCAN+rVV10": -3.28, "rev-vdW-DF2": -2.52, "optB88-vdW": -2.5, "spread": "0.78 eV (24%)"}, "vibrations": "calculated", "desorption": {"log10_prefactor_per_second_at_400_C": 17.8, "log10_rate_constant_per_second": {"r²SCAN+rVV10": [-12.5, -5.7, -1.4], "rev-vdW-DF2": [-5.1, 0.0, 3.2], "optB88-vdW": [-4.9, 0.2, 3.4], "spread": [7.6, 5.9, 4.8]}}}, "fastest_reaction_by_r²SCAN+rVV10_at_400_C": {"equation": "MoCl₅ → MoCl₄* + Cl*", "doubts": ["Some of these results are doubtful; see the notes after them."], "sort": "scission of its Mo–Cl bond", "lengths_at_its_top_Å": {"Mo–Cl, parting": 3.59}, "bader_charge_of_the_gas's_atoms_at_its_end_e": -0.41, "barrier_eV": {"r²SCAN+rVV10": 0.18, "rev-vdW-DF2": 0.16, "optB88-vdW": 0.15, "spread": "0.03 eV (17%)"}, "top_eV": {"r²SCAN+rVV10": -3.11, "rev-vdW-DF2": -2.36, "optB88-vdW": -2.35, "spread": "0.76 eV (24%)"}, "reaction_energy_eV": {"r²SCAN+rVV10": -3.42, "rev-vdW-DF2": -2.58, "optB88-vdW": -2.5, "spread": "0.92 eV (27%)"}, "vibrations": "calculated", "log10_prefactor_per_second_at_400_C": 12.9, "notes_on_the_results": {"doubts": ["By r²SCAN+rVV10 at 400 °C its product mostly falls back, so its rate rests on the assumed further step, and would be higher if that is quicker, as when its parts move apart on the metal or one of them desorbs."]}}, "log10_rate_of_the_fastest_reaction_per_site_per_second": {"r²SCAN+rVV10": [1.7, 1.4, 1.2], "rev-vdW-DF2": [0.9, 0.8, 0.6], "optB88-vdW": [0.4, 0.4, 0.3], "spread": [1.3, 1.0, 0.9]}, "notes_on_the_results": {"doubts": ["In r²SCAN+rVV10 the sizes of the face's moments grow by 4 μB in all under the bound molecule, and the binding includes that change.", "The program warned of the electronic state or energy of the bound molecule (unconfirmed state)."]}}, "SiO₂": {"cell": "1.45 nm², 101 atoms before the gas, 1×1 k-points and 540 eV", "whole_molecule": {"held_by": "1 bond between its Mo and the face's O and 1 hydrogen bond between its Cl and the face's H", "shortest_distances_Å": {"its Mo to the face's O": 2.28, "its Cl to the face's H": 2.11}, "bader_charge_of_the_bound_molecule_e": -0.04, "binding_energy_eV": {"r²SCAN+rVV10": -1.08, "rev-vdW-DF2": -0.9, "optB88-vdW": -1.18, "HSE06-D3(BJ)": -1.15, "spread": "0.28 eV (26%)"}, "vibrations": "calculated", "desorption": {"log10_prefactor_per_second_at_400_C": 17.6, "log10_rate_constant_per_second": {"r²SCAN+rVV10": [8.3, 10.4, 11.7], "rev-vdW-DF2": [10.0, 11.7, 12.8], "optB88-vdW": [7.4, 9.7, 11.1], "HSE06-D3(BJ)": [7.6, 9.9, 11.3], "spread": [2.6, 2.0, 1.7]}}}, "fastest_reaction_by_r²SCAN+rVV10_at_400_C": {"equation": "O–H* + MoCl₅ → O–MoCl₄* + HCl", "doubts": ["Some of these results are doubtful; see the notes after them."], "sort": "exchange of its Cl with the face's O–H", "lengths_at_its_top_Å": {"O–H, parting": 1.83, "H–Cl, forming": 1.31, "Mo–O, forming": 1.96}, "barrier_eV": {"r²SCAN+rVV10": 0.66, "rev-vdW-DF2": 0.6, "optB88-vdW": 0.56, "HSE06-D3(BJ)": 0.64, "spread": "0.10 eV (15%)"}, "top_eV": {"r²SCAN+rVV10": -0.41, "rev-vdW-DF2": -0.31, "optB88-vdW": -0.62, "HSE06-D3(BJ)": -0.51, "spread": "0.31 eV (76%)"}, "reaction_energy_with_the_by_product_in_the_gas_eV": {"r²SCAN+rVV10": -0.2, "rev-vdW-DF2": -0.15, "optB88-vdW": -0.4, "HSE06-D3(BJ)": -0.35, "spread": "0.25 eV (125%)"}, "the_same_with_the_product_settled_to_a_lower_form_which_the_rates_do_not_use_eV": {"r²SCAN+rVV10": -0.67, "rev-vdW-DF2": -0.5, "optB88-vdW": -0.65, "HSE06-D3(BJ)": -0.72, "spread": "0.22 eV (33%)"}, "desorption_barrier_of_the_by_product_eV": {"r²SCAN+rVV10": 0.34, "rev-vdW-DF2": 0.31, "optB88-vdW": 0.4, "HSE06-D3(BJ)": 0.37, "spread": "0.09 eV (26%)"}, "vibrations": "calculated", "log10_prefactor_per_second_at_400_C": 13.3, "notes_on_the_results": {"doubts": ["Another proposed path, which might be lower, came to nothing in DFT."]}}, "log10_rate_of_the_fastest_reaction_per_site_per_second": {"r²SCAN+rVV10": [3.1, 2.3, 1.8], "rev-vdW-DF2": [2.2, 1.6, 1.2], "optB88-vdW": [4.1, 3.7, 3.1], "HSE06-D3(BJ)": [3.8, 3.0, 2.4], "spread": [1.9, 2.1, 1.9]}, "other_reactions": [{"equation": "MoCl₅ → MoCl₄* + Cl*", "no_result": "DFT followed it, but its top, its product or its rate was unsound, so its values are left out. As calculated it wasn't clearly faster than those that are given, though it might be."}]}}, "inhibitor_on_the_clean_surfaces": {"Pt(111)": {"cell": "1.07 nm², 64 atoms before the gas, 3×3 k-points and 570 eV", "doubts": ["Some of these results are doubtful; see the notes after them."], "whole_molecule": {"held_by": "1 bond between its N and the face's Pt", "shortest_distances_Å": {"its N to the face's Pt": 2.24}, "its_most_stretched_bond": "Si–N, by 7%", "bader_charge_of_the_bound_molecule_e": 0.26, "binding_energy_eV": {"r²SCAN+rVV10": -1.55, "rev-vdW-DF2": -1.2, "optB88-vdW": -1.31, "spread": "0.35 eV (23%)"}, "vibrations": "calculated", "desorption": {"log10_prefactor_per_second_at_400_C": 18.3, "log10_rate_constant_per_second": {"r²SCAN+rVV10": [4.4, 7.5, 9.5], "rev-vdW-DF2": [7.7, 10.1, 11.6], "optB88-vdW": [6.7, 9.3, 10.9], "spread": [3.3, 2.6, 2.1]}}}, "fastest_reaction_by_r²SCAN+rVV10_at_400_C": {"equation": "SiMe₃(NMe₂) → C₅H₁₄NSi* + H*, by C–H scission", "doubts": ["Some of these results are doubtful; see the notes after them."], "sort": "scission of one of its C–H bonds", "lengths_at_its_top_Å": {"C–H, parting": 1.38}, "bader_charge_of_the_gas's_atoms_at_its_end_e": 0.14, "barrier_eV": {"r²SCAN+rVV10": 0.53, "rev-vdW-DF2": 0.61, "optB88-vdW": 0.73, "spread": "0.20 eV (38%)"}, "top_eV": {"r²SCAN+rVV10": -1.02, "rev-vdW-DF2": -0.59, "optB88-vdW": -0.58, "spread": "0.44 eV (43%)"}, "reaction_energy_eV": {"r²SCAN+rVV10": -1.91, "rev-vdW-DF2": -1.43, "optB88-vdW": -1.45, "spread": "0.48 eV (25%)"}, "vibrations": "calculated", "log10_prefactor_per_second_at_400_C": 11.7, "notes_on_the_results": {"doubts": ["By r²SCAN+rVV10 at 400 °C its H could return within a second, so its rate holds only if that H is carried off."]}}, "log10_rate_of_the_fastest_reaction_per_site_per_second": {"r²SCAN+rVV10": [5.3, 5.2, 4.7], "rev-vdW-DF2": [4.4, 3.0, 2.2], "optB88-vdW": [4.2, 3.0, 2.2], "spread": [1.1, 2.2, 2.5]}, "other_reactions": [{"equation": "SiMe₃(NMe₂) → SiMe₃* + NMe₂*", "doubts": ["Some of these results are doubtful; see the notes after them."], "r²SCAN+rVV10": {"top_eV": -0.57, "reaction_energy_eV": -1.86}, "notes_on_the_results": {"doubts": ["At 400 °C its product mostly falls back.", "Its reaction energy is that of a lower form of the product, to which no way was calculated."]}}], "notes_on_the_results": {"doubts": ["The program warned of the electronic state or energy of the bound molecule (unconfirmed nonmagnetic state)."]}}, "SiO₂": {"cell": "1.45 nm², 101 atoms before the gas, 1×1 k-points and 540 eV", "whole_molecule": {"held_by": "1 hydrogen bond between its N and the face's H", "shortest_distances_Å": {"its N to the face's H": 1.61}, "its_most_stretched_bond": "Si–N, by 3%", "bader_charge_of_the_bound_molecule_e": 0.12, "binding_energy_eV": {"r²SCAN+rVV10": -1.08, "rev-vdW-DF2": -1.06, "optB88-vdW": -1.3, "HSE06-D3(BJ)": -1.18, "ωB97M-V": -1.06, "spread": "0.24 eV (22%)"}, "vibrations": "calculated", "desorption": {"log10_prefactor_per_second_at_400_C": 18.2, "log10_rate_constant_per_second": {"r²SCAN+rVV10": [8.8, 10.9, 12.2], "rev-vdW-DF2": [9.0, 11.1, 12.4], "optB88-vdW": [6.7, 9.3, 10.9], "HSE06-D3(BJ)": [7.9, 10.2, 11.7], "ωB97M-V": [9.1, 11.1, 12.4], "spread": [2.4, 1.8, 1.5]}}}, "fastest_reaction_by_r²SCAN+rVV10_at_400_C": {"equation": "O–H* + SiMe₃(NMe₂) → O–SiMe₃* + HNMe₂", "doubts": ["Some of these results are doubtful; see the notes after them."], "sort": "exchange of its NMe₂ with the face's O–H", "lengths_at_its_top_Å": {"O–H, parting": 2.16, "H–N, forming": 1.02, "Si–O, forming": 1.93}, "barrier_eV": {"r²SCAN+rVV10": 0.45, "rev-vdW-DF2": 0.48, "optB88-vdW": 0.43, "HSE06-D3(BJ)": 0.54, "ωB97M-V": 0.38, "spread": "0.16 eV (36%)"}, "top_eV": {"r²SCAN+rVV10": -0.64, "rev-vdW-DF2": -0.59, "optB88-vdW": -0.87, "HSE06-D3(BJ)": -0.64, "ωB97M-V": -0.68, "spread": "0.28 eV (44%)"}, "reaction_energy_with_the_by_product_in_the_gas_eV": {"r²SCAN+rVV10": -0.99, "rev-vdW-DF2": -0.92, "optB88-vdW": -1.02, "HSE06-D3(BJ)": -1.01, "ωB97M-V": -1.0, "spread": "0.10 eV (10%)"}, "desorption_barrier_of_the_by_product_eV": {"r²SCAN+rVV10": 0.51, "rev-vdW-DF2": 0.47, "optB88-vdW": 0.66, "HSE06-D3(BJ)": 0.54, "ωB97M-V": 0.54, "spread": "0.19 eV (37%)"}, "vibrations": "calculated", "log10_prefactor_per_second_at_400_C": 12.1, "notes_on_the_results": {"doubts": ["An approximate top stands in for its transition state, so its rate is rough.", "Its top is a saddle that a separate search of ours found, and wasn't converged again here."]}}, "log10_rate_of_the_fastest_reaction_per_site_per_second": {"r²SCAN+rVV10": [3.3, 2.4, 1.7], "rev-vdW-DF2": [2.8, 2.0, 1.4], "optB88-vdW": [5.1, 4.1, 3.2], "HSE06-D3(BJ)": [3.3, 2.3, 1.7], "ωB97M-V": [3.7, 2.6, 2.0], "spread": [2.3, 2.1, 1.8]}}}, "inhibitor_layers": {"Pt(111)": {"form": "a layer of SiC₅H₁₄N from SiMe₃(NMe₂), held by C–Pt and N–Pt bonds (SiMe₃(NMe₂) → SiC₅H₁₄N* + ½ H₂)", "molecules_in_the_cell": 3, "molecules_per_nm2": 1.8, "height_Å": 5.5, "bonds_to_the_face": {"C–Pt": {"for_each_molecule": 1.0, "mean_Å": 2.06}, "N–Pt": {"for_each_molecule": 1.0, "mean_Å": 2.21}}, "share_of_the_face_hidden_from_above": 0.78, "widest_opening_from_above_Å": 2.3, "widest_opening_with_one_missing_Å": 7.9, "energy_of_adding_the_first_eV": {"r²SCAN+rVV10": -1.57, "rev-vdW-DF2": -1.2, "optB88-vdW": -1.26, "spread": "0.37 eV (24%)"}, "loss_by_heat": {"equation": "C₅H₁₄NSi* → CH₂* + C₄H₁₂NSi*", "doubts": ["Only the scission of one of each molecule's Si–C bonds was searched. Its other bonds may part far sooner.", "Some of these results are doubtful; see the notes after them."], "top_eV": {"r²SCAN+rVV10": 0.72, "rev-vdW-DF2": 0.7, "optB88-vdW": 0.8, "spread": "0.10 eV (14%)"}, "reaction_energy_eV": {"r²SCAN+rVV10": -0.04, "rev-vdW-DF2": 0.02, "optB88-vdW": 0.11, "spread": "0.15 eV"}, "vibrations": "calculated and estimated", "log10_rate_of_crossing_its_top_per_molecule_per_second": {"r²SCAN+rVV10": [6.2, 7.7, 8.6], "rev-vdW-DF2": [6.4, 7.8, 8.8], "optB88-vdW": [5.4, 7.1, 8.1], "spread": [1.0, 0.7, 0.7]}, "notes_on_the_results": {"doubts": ["By r²SCAN+rVV10 at 400 °C its product mostly falls back, so its rate of crossing is an upper limit on its decomposing by this path.", "In C₅H₁₄NSi* → CH₂* + C₄H₁₂NSi* nothing was followed to the gas. Its products lie where the path ended, which may be far above their lowest places. So the molecule may decompose nearly as fast as it crosses that top."]}}, "loss_by_H₂": {"equation": "C₅H₁₄NSi* + H₂ → SiMe₃(NMe₂) + H*", "doubts": ["Some of these results are doubtful; see the notes after them."], "top_eV": {"r²SCAN+rVV10": 0.18, "rev-vdW-DF2": 0.26, "optB88-vdW": 0.37, "spread": "0.19 eV (106%)"}, "reaction_energy_with_the_by_product_in_the_gas_eV": {"r²SCAN+rVV10": 0.71, "rev-vdW-DF2": 0.5, "optB88-vdW": 0.66, "spread": "0.21 eV (30%)"}, "vibrations": "calculated", "log10_rate_per_molecule_per_second": {"r²SCAN+rVV10": [2.5, 3.0, 3.4], "rev-vdW-DF2": [1.8, 2.5, 2.9], "optB88-vdW": [0.7, 1.6, 2.2], "spread": [1.8, 1.4, 1.2]}, "notes_on_the_results": {"doubts": ["The layer is crowded, in that its weakest molecule gains 0.4 eV less than a lone one in r²SCAN+rVV10. Any one molecule's loss can relieve that, so a fast loss may only thin the layer."]}}}, "SiO₂": {"form": "a layer of SiC₃H₉ from SiMe₃(NMe₂), held by Si–O bonds, in place of some of the face's H (SiMe₃(NMe₂) + H* → SiC₃H₉* + C₂H₇N)", "molecules_in_the_cell": 4, "molecules_per_nm2": 2.8, "height_Å": 3.1, "bonds_to_the_face": {"Si–O": {"for_each_molecule": 1.0, "mean_Å": 1.67}}, "share_of_the_face_hidden_from_above": 0.79, "widest_opening_from_above_Å": 3.2, "widest_opening_with_one_missing_Å": 5.1, "face's_protons_left_in_the_cell": {"O–H": 2}, "energy_of_adding_the_first_eV": {"r²SCAN+rVV10": -1.06, "rev-vdW-DF2": -0.97, "optB88-vdW": -1.11, "HSE06-D3(BJ)": -1.12, "ωB97M-V": -1.06, "spread": "0.15 eV (14%)"}, "loss_by_heat": {"equation": "C₃H₉OSi* + H* → C₃H₁₀OSi", "doubts": ["Some of these results are doubtful; see the notes after them."], "top_eV": {"r²SCAN+rVV10": 1.49, "rev-vdW-DF2": 1.39, "optB88-vdW": 1.46, "HSE06-D3(BJ)": 1.59, "ωB97M-V": 1.52, "spread": "0.20 eV (13%)"}, "reaction_energy_with_the_by_product_in_the_gas_eV": {"r²SCAN+rVV10": 2.16, "rev-vdW-DF2": 1.95, "optB88-vdW": 2.21, "HSE06-D3(BJ)": 2.31, "ωB97M-V": 2.17, "spread": "0.36 eV (17%)"}, "vibrations": "calculated and estimated", "log10_rate_per_molecule_per_second": {"r²SCAN+rVV10": [-1.4, 2.0, 4.1], "rev-vdW-DF2": [-0.4, 2.7, 4.7], "optB88-vdW": [-1.5, 2.2, 4.3], "HSE06-D3(BJ)": [-2.5, 1.3, 3.5], "ωB97M-V": [-1.7, 1.8, 3.9], "spread": [2.1, 1.4, 1.2]}, "notes_on_the_results": {"doubts": ["Its top has no imaginary vibration among the atoms that were moved, so it's very flat, or needs more of the face to move.", "A path with a saddle 0.28 eV lower was passed over, for its poorer product or its other stages.", "The step C₃H₉OSi* + H* → C₃H₁₀OSi uses up a cell's 2 remaining acidic H, so by itself it can take at most 2 of its 4 molecules, and only thins the layer.", "The layer is crowded, in that its weakest molecule gains 0.4 eV less than a lone one in r²SCAN+rVV10. Any one molecule's loss can relieve that, so a fast loss may only thin the layer."]}}, "loss_by_H₂": {"equation": "C₃H₉Si* + H₂ → C₃H₁₀Si + H*", "doubts": ["Some of these results are doubtful; see the notes after them."], "top_eV": {"r²SCAN+rVV10": 2.46, "rev-vdW-DF2": 2.38, "optB88-vdW": 2.44, "HSE06-D3(BJ)": 2.45, "ωB97M-V": 2.59, "spread": "0.21 eV (9%)"}, "reaction_energy_with_the_by_product_in_the_gas_eV": {"rev-vdW-DF2": 1.13, "optB88-vdW": 1.4, "HSE06-D3(BJ)": 1.21, "ωB97M-V": 1.29}, "vibrations": "calculated", "log10_rate_per_molecule_per_second": {"rev-vdW-DF2": [-19.4, -14.2, -10.9], "optB88-vdW": [-20.0, -14.7, -11.3], "HSE06-D3(BJ)": [-14.7, -11.3], "ωB97M-V": [-21.4, -15.8, -12.2]}, "notes_on_the_results": {"doubts": ["The layer is crowded, in that its weakest molecule gains 0.4 eV less than a lone one in r²SCAN+rVV10. Any one molecule's loss can relieve that, so a fast loss may only thin the layer."]}}}}, "precursor_on_a_full_layer": {"Pt(111)": {"note": "These take the layer as given, though r²SCAN+rVV10 doesn't show it to stay at 250 or 400 or 550 °C.", "cell": "1.67 nm², with 163 atoms in the slab and its layer, 2×2 k-points and a cutoff of 570 eV", "doubts": ["Some of these results are doubtful; see the notes after them."], "not_searched": ["No further reaction was searched, since in the learned potential the precursor reacts freely with the face itself."], "whole_molecule": {"held_by": "bonding of its Mo to the face's Pt and bonding of its Cl to the face's Pt", "shortest_distances_Å": {"its Cl to the face's Pt": 2.4, "its Mo to the face's Pt": 2.51}, "height_of_its_Mo_above_the_undisturbed_layer's_highest_heavy_atom_Å": -2.5, "bader_charge_of_the_bound_molecule_e": -0.74, "binding_energy_eV": {"r²SCAN+rVV10": -2.14, "rev-vdW-DF2": -1.47, "optB88-vdW": -1.63, "spread": "0.67 eV (31%)"}, "vibrations": "estimated", "desorption": {"log10_prefactor_per_second_at_400_C": 18.2, "log10_rate_constant_per_second": {"r²SCAN+rVV10": [-1.7, 2.7, 5.5], "rev-vdW-DF2": [4.8, 7.8, 9.6], "optB88-vdW": [3.2, 6.6, 8.7], "spread": [6.5, 5.1, 4.1]}}}, "fastest_reaction_by_r²SCAN+rVV10_at_400_C": {"equation": "MoCl₅ → MoCl₄* + Cl*", "doubts": ["Some of these results are doubtful; see the notes after them."], "sort": "scission of its Mo–Cl bond", "lengths_at_its_top_Å": {"Mo–Cl, parting": 3.26}, "barrier_eV": {"r²SCAN+rVV10": 0.34, "rev-vdW-DF2": 0.18, "optB88-vdW": 0.2, "spread": "0.16 eV (47%)"}, "top_eV": {"r²SCAN+rVV10": -1.81, "rev-vdW-DF2": -1.29, "optB88-vdW": -1.43, "spread": "0.52 eV (29%)"}, "reaction_energy_eV": {"r²SCAN+rVV10": -2.16, "rev-vdW-DF2": -1.59, "optB88-vdW": -1.69, "spread": "0.57 eV (26%)"}, "vibrations": "from the clean face and estimated", "log10_prefactor_per_second_at_400_C": 13.2, "notes_on_the_results": {"doubts": ["By r²SCAN+rVV10 at 400 °C its product mostly falls back, so its rate rests on the assumed further step, and would be higher if that is quicker.", "Its saddle wasn't followed down to the reactants and the products.", "The search moved inhibitors by up to 3.2 Å across the face, and the energies include that. No barrier to those moves was calculated, so the layer may block more than this shows."]}}, "log10_rate_of_the_fastest_reaction_per_site_per_second": {"r²SCAN+rVV10": [0.3, 0.4, -1.1], "rev-vdW-DF2": [0.6, -2.5, -4.5], "optB88-vdW": [0.7, -1.8, -3.9], "spread": [0.4, 2.9, 3.4]}, "notes_on_the_results": {"doubts": ["The search moved inhibitors by up to 3.2 Å across the face, and the energies include that. No barrier to those moves was calculated, so the layer may block more than this shows."]}}, "SiO₂": {"note": "These take the layer as given, though r²SCAN+rVV10 doesn't show it to stay at 400 or 550 °C.", "cell": "1.45 nm², with 149 atoms in the slab and its layer, 1×1 k-points and a cutoff of 540 eV", "not_searched": ["The clean face's reaction MoCl₅ → MoCl₄* + Cl* wasn't searched here."], "whole_molecule": {"held_by": "no bond or hydrogen bond, going by distances", "shortest_distances_Å": {"its Cl to an inhibitor's H": 2.87}, "height_of_its_Mo_above_the_undisturbed_layer's_highest_heavy_atom_Å": 1.3, "bader_charge_of_the_bound_molecule_e": -0.01, "binding_energy_eV": {"r²SCAN+rVV10": -0.56, "rev-vdW-DF2": -0.51, "optB88-vdW": -0.76, "HSE06-D3(BJ)": -0.73, "spread": "0.25 eV (45%)"}, "vibrations": "estimated", "desorption": {"log10_rate_constant_per_second": {"r²SCAN+rVV10": [12.5, "at once", "at once"], "rev-vdW-DF2": [13.0, "at once", "at once"], "optB88-vdW": [10.6, 12.0, 12.8], "HSE06-D3(BJ)": [10.9, 12.2, 12.9], "spread": [2.4, null, null]}}}, "fastest_reaction_by_r²SCAN+rVV10_at_400_C": {"equation": "O–[C₃H₉Si]* + MoCl₅ → O–MoCl₄* + [C₃H₉Si]Cl, where the inhibitor's group is in square brackets", "sort": "an attack across the Si–O bond that anchors the inhibitor", "lengths_at_its_top_Å": {"Si–O, parting": 2.84, "Si–Cl, forming": 3.61, "Mo–O, forming": 1.97}, "barrier_eV": {"r²SCAN+rVV10": 1.67, "rev-vdW-DF2": 1.73, "optB88-vdW": 1.61, "HSE06-D3(BJ)": 1.74, "spread": "0.13 eV (8%)"}, "top_eV": {"r²SCAN+rVV10": 1.11, "rev-vdW-DF2": 1.22, "optB88-vdW": 0.86, "HSE06-D3(BJ)": 1.01, "spread": "0.36 eV (32%)"}, "reaction_energy_with_the_by_product_in_the_gas_eV": {"r²SCAN+rVV10": 0.11, "rev-vdW-DF2": 0.23, "optB88-vdW": 0.24, "HSE06-D3(BJ)": 0.0, "spread": "0.24 eV (218%)"}, "desorption_barrier_of_the_by_product_eV": {"r²SCAN+rVV10": 0.28, "rev-vdW-DF2": 0.19, "optB88-vdW": 0.57, "HSE06-D3(BJ)": 0.31, "spread": "0.38 eV (136%)"}, "vibrations": "estimated", "log10_prefactor_per_second_at_400_C": 12.2}, "log10_rate_of_the_fastest_reaction_per_site_per_second": {"r²SCAN+rVV10": [-12.0, -9.5, -7.8], "rev-vdW-DF2": [-13.1, -10.3, -8.5], "optB88-vdW": [-9.6, -7.6, -6.3], "HSE06-D3(BJ)": [-11.1, -8.7, -7.2], "spread": [3.5, 2.7, 2.2]}, "other_reactions": [{"equation": "O–H* + MoCl₅ → O–MoCl₄* + HCl", "doubts": ["Some of these results are doubtful; see the notes after them."], "r²SCAN+rVV10": {"top_eV": 1.68, "reaction_energy_with_the_by_product_in_the_gas_eV": 0.57}, "notes_on_the_results": {"doubts": ["Its saddle wasn't followed down to the reactants and the products."]}}]}}, "precursor_on_a_layer_with_one_molecule_missing": {"Pt(111)": {"note": "These take the layer as given, though r²SCAN+rVV10 doesn't show it to stay at 250 or 400 or 550 °C.", "cell": "1.67 nm², with 142 atoms in the slab and its layer, 2×2 k-points and a cutoff of 570 eV", "not_searched": ["No further reaction was searched, since in the learned potential the precursor reacts freely with the face itself."], "whole_molecule": {"held_by": "bonding of its Mo to the face's Pt and bonding of its Cl to the face's Pt", "shortest_distances_Å": {"its Cl to the face's Pt": 2.4, "its Mo to the face's Pt": 2.53}, "height_of_its_Mo_above_the_undisturbed_layer's_highest_heavy_atom_Å": -2.7, "bader_charge_of_the_bound_molecule_e": -0.62, "binding_energy_eV": {"r²SCAN+rVV10": -3.71, "rev-vdW-DF2": -3.01, "optB88-vdW": -3.01, "spread": "0.70 eV (19%)"}, "vibrations": "estimated", "desorption": {"log10_prefactor_per_second_at_400_C": 18.2, "log10_rate_constant_per_second": {"r²SCAN+rVV10": [-16.8, -9.0, -4.1], "rev-vdW-DF2": [-10.1, -3.8, 0.2], "optB88-vdW": [-10.1, -3.7, 0.2], "spread": [6.7, 5.3, 4.3]}}}, "fastest_reaction_by_r²SCAN+rVV10_at_400_C": {"equation": "MoCl₅ → MoCl₄* + Cl*", "doubts": ["Some of these results are doubtful; see the notes after them."], "sort": "scission of its Mo–Cl bond", "lengths_at_its_top_Å": {"Mo–Cl, parting": 3.47}, "barrier_eV": {"r²SCAN+rVV10": 0.08, "rev-vdW-DF2": 0.19, "optB88-vdW": 0.11, "spread": "0.11 eV"}, "top_eV": {"r²SCAN+rVV10": -3.63, "rev-vdW-DF2": -2.82, "optB88-vdW": -2.9, "spread": "0.81 eV (22%)"}, "reaction_energy_eV": {"r²SCAN+rVV10": -3.82, "rev-vdW-DF2": -2.98, "optB88-vdW": -3.06, "spread": "0.84 eV (22%)"}, "vibrations": "from the clean face and estimated", "log10_prefactor_per_second_at_400_C": 13.2, "notes_on_the_results": {"doubts": ["By r²SCAN+rVV10 at 400 °C its product mostly falls back, so its rate rests on the assumed further step, and would be higher if that is quicker, as when its parts move apart on the metal or one of them desorbs.", "Its saddle wasn't followed down to the reactants and the products."]}}, "log10_rate_of_the_fastest_reaction_per_site_per_second": {"r²SCAN+rVV10": [1.2, 1.1, 1.0], "rev-vdW-DF2": [-0.1, 0.1, 0.2], "optB88-vdW": [0.7, 0.7, 0.7], "spread": [1.3, 1.0, 0.8]}}, "SiO₂": {"note": "These take the layer as given, though r²SCAN+rVV10 doesn't show it to stay at 400 or 550 °C.", "cell": "1.45 nm², with 137 atoms in the slab and its layer, 1×1 k-points and a cutoff of 540 eV", "not_searched": ["The clean face's reaction MoCl₅ → MoCl₄* + Cl* wasn't searched here."], "whole_molecule": {"held_by": "no bond or hydrogen bond, going by distances", "shortest_distances_Å": {"its Cl to the face's Si": 3.53}, "height_of_its_Mo_above_the_undisturbed_layer's_highest_heavy_atom_Å": 0.4, "bader_charge_of_the_bound_molecule_e": 0.0, "binding_energy_eV": {"r²SCAN+rVV10": -0.66, "rev-vdW-DF2": -0.58, "optB88-vdW": -0.86, "HSE06-D3(BJ)": -0.81, "spread": "0.28 eV (42%)"}, "vibrations": "estimated", "desorption": {"log10_prefactor_per_second_at_400_C": 16.5, "log10_rate_constant_per_second": {"r²SCAN+rVV10": [11.6, 12.7, "at once"], "rev-vdW-DF2": [12.4, "at once", "at once"], "optB88-vdW": [9.6, 11.2, 12.2], "HSE06-D3(BJ)": [10.1, 11.6, 12.5], "spread": [2.8, null, null]}}}, "fastest_reaction_by_r²SCAN+rVV10_at_400_C": {"equation": "O–H* + MoCl₅ → O–MoCl₄* + HCl", "sort": "exchange of its Cl with the face's O–H", "lengths_at_its_top_Å": {"O–H, parting": 1.31, "H–Cl, forming": 1.47, "Mo–O, forming": 1.99}, "barrier_eV": {"r²SCAN+rVV10": 0.84, "rev-vdW-DF2": 0.98, "optB88-vdW": 0.98, "HSE06-D3(BJ)": 1.0, "spread": "0.16 eV (19%)"}, "top_eV": {"r²SCAN+rVV10": 0.18, "rev-vdW-DF2": 0.41, "optB88-vdW": 0.12, "HSE06-D3(BJ)": 0.19, "spread": "0.29 eV (161%)"}, "reaction_energy_with_the_by_product_in_the_gas_eV": {"r²SCAN+rVV10": 0.12, "rev-vdW-DF2": 0.32, "optB88-vdW": 0.11, "HSE06-D3(BJ)": 0.03, "spread": "0.29 eV (242%)"}, "vibrations": "calculated and from the clean face and estimated", "log10_prefactor_per_second_at_400_C": 12.1, "notes_on_the_results": {"doubts": ["In DFT its products didn't keep the equation's bonds while they lay together on the surface, so only their energy apart is given."]}}, "log10_rate_of_the_fastest_reaction_per_site_per_second": {"r²SCAN+rVV10": [-2.1, -1.8, -1.5], "rev-vdW-DF2": [-4.3, -3.5, -3.0], "optB88-vdW": [-1.5, -1.3, -1.2], "HSE06-D3(BJ)": [-2.2, -1.9, -1.6], "spread": [2.8, 2.2, 1.8]}, "other_reactions": [{"equation": "O–[C₃H₉Si]* + MoCl₅ → O–MoCl₄* + [C₃H₉Si]Cl, where the inhibitor's group is in square brackets", "doubts": ["Some of these results are doubtful; see the notes after them."], "r²SCAN+rVV10": {"top_eV": 1.19, "reaction_energy_with_the_by_product_in_the_gas_eV": -0.05}, "notes_on_the_results": {"doubts": ["Its saddle wasn't followed down to the reactants and the products."]}}]}}, "comparison": {"about": "These are calculated steps on ideal slabs, and no forecast of whether or where a film grows, even where the methods agree. A rule that we built on such steps called 22 of 50 published cases of selective deposition rightly (44%), where always saying “no selectivity” gets 25. What follows comes from the same states as the rates above. The precursor's uptake is how often an empty site gains it for at least a second. Where the bound molecule stays that long, every collision is assumed to count, less any that a calculated saddle before that state turns back. Otherwise it's the collisions times the chance of its likeliest reaction that leaves its central atom there. It has a range where a product can fall back or carry that atom off, or where the whole molecule, if it ignored its neighbours, would fill most sites but leaves within a second, as the further step that uses that state up takes a second or no time. Where r²SCAN+rVV10 has a by-product leave within that second, its calculated exit is the further step, and gives no range. By our own criterion the inhibitor stays where a lone molecule takes the layer's form within 100 s at 100 Pa, and then can't return to the gas within a second. A form that loses an H to a metal, or an acidic one to a bare metallic nitride's N or a metal's adsorbed O (whose hop to the metal is assumed), stays instead unless it's over 0.2 eV uphill in free energy, with that H adsorbed or gone as H₂ at 0.1 Pa, and always where we lack the H's energy. The layer is then taken to be complete, unless heat removes one of its molecules, or takes one over the top of a scission on a metal (other than a β hydrogen's), within a second, which may only thin it, and the precursor then has no rate. Nor has it where a form that wouldn't last crosses such a top, or loses one of two fragments other than H, sooner than it returns to the gas. Otherwise, where no form stays the surface is taken to be clean, though a few molecules may still break there, and where only another form does, whose layer wasn't calculated, the precursor has no rate. A layer is full by our own cut-off on what a further molecule gains, and a missing molecule's site is as it was before the inhibitor came. Further bonds, cross-links and reactions of a molecule's leftover ligands are left out, and only a few sorts of loss were searched. A form that has given off a by-product is assumed not to return, though on a hydroxylated oxide it might, by taking a neighbouring OH's proton.", "the_inhibitor's_fate": {"Pt(111)": {"note": "These leave out a possible way of decomposing, which wasn't searched.", "r²SCAN+rVV10": ["thins or decomposes", "thins or decomposes", "thins or decomposes"], "rev-vdW-DF2": ["thins or decomposes", "thins or decomposes", "thins or decomposes"], "optB88-vdW": ["thins or decomposes", "thins or decomposes", "thins or decomposes"]}, "SiO₂": {"r²SCAN+rVV10": ["stays", "is thinned by heat", "is thinned by heat"], "rev-vdW-DF2": ["stays", "is thinned by heat", "is thinned by heat"], "optB88-vdW": ["stays", "is thinned by heat", "is thinned by heat"], "HSE06-D3(BJ)": ["stays", "is thinned by heat", "is thinned by heat"], "ωB97M-V": ["stays", "is thinned by heat", "is thinned by heat"]}}, "log10_of_the_precursor's_uptake_on_Pt(111)_over_that_on_SiO₂": {"without the inhibitor": {"r²SCAN+rVV10": [1.0, 1.8, 2.2], "rev-vdW-DF2": [2.0, 2.5, "0.3 to 2.8"], "optB88-vdW": [0.0, 0.2, "-2.0 to 1.0"], "spread": [2.0, 2.3, 4.2]}}, "at_400_C": {"the inhibitor": "By r²SCAN+rVV10, on Pt(111) the inhibitor thins or decomposes, and on SiO₂ it is thinned by heat. On Pt(111) the layer's form lasts only if the H that it loses is carried off. On Pt(111) heat breaks up a better-held molecule of the layer in very roughly 10^-8 s (C₅H₁₄NSi* → CH₂* + C₄H₁₂NSi*, +0.0 eV), though its fragments may rejoin. What that leaves can differ from the calculated gap. On Pt(111) H₂ removes a better-held molecule of the layer in about 10^-3 s (C₅H₁₄NSi* + H₂ → SiMe₃(NMe₂) + H*, +0.7 eV). What that leaves can differ from the calculated gap. On SiO₂ the inhibitor's own barrier is rough, as its top is no saddle. On SiO₂ heat removes a better-held molecule of the layer in very roughly 10^-2 s (C₃H₉OSi* + H* → C₃H₁₀OSi, +2.2 eV), but that uses up the acidic H, and so only thins it. What that leaves can differ from the calculated gap.", "without the inhibitor": "By r²SCAN+rVV10, on Pt(111) the precursor binds by 3.3 eV and stays, and is assumed to be taken up at every collision, which is an upper limit, as any barrier on its way in is left out. On SiO₂ the precursor is taken up by reacting (O–H* + MoCl₅ → O–MoCl₄* + HCl), at about 10^2 s⁻¹. On SiO₂ that reaction may have an easier way than the one that is given, so the rate may be too low. Its calculated uptake is at least tenfold faster on Pt(111) by r²SCAN+rVV10 and rev-vdW-DF2, but within tenfold on the two by optB88-vdW. It's over 1 s⁻¹ on both by all 3 methods."}}}